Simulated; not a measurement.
{"formula": "UCoGe", "space_group": "P6_3/mmc", "property": "orbital make-up of the electronic states", "method": {"name": "r²SCAN, with Löwdin's projections of the states", "program": "our DFT code", "known_error": "In our tests on 61 crystals, our DFT code and VASP agreed within 0.05 eV on a centre and 1 point on a share nine times in ten, but another choice of orbitals often changes a share by 10 to 60% of itself, and typically moves a centre by 0.1 eV, or by 0.3 for an early metal's d and 0.7 for a metal's p."}, "notes": ["Our DFT code projects the states on free atoms' orbitals, made orthogonal by Löwdin's method, and our own script averages over energy, so counts and shares are approximate.", "A shell's centre is the mean energy of the middle 80% of its filled states, over all its element's atoms, and its marks are the means around their 10% and 90% points. Its count includes its share of the bonds, so a formally empty shell has one too.", "Energies are from the Fermi level, and states are counted down to −12 eV, or −17 for U 6d, Ge 4s and Ge 4p. A shell may have gaps between its marks, so its centre is a mean and needn't be a level. Weight in a distant band can pull a mark far out, and the centre too.", "In reality the 5f states of U are much changed by spin–orbit coupling and by correlation, which are left out, so their figures are only a rough guide.", "Densities of states are of both spins, and are converged to about 5%, except beside narrow peaks and in dips. Those at the Fermi level are averaged over about 0.1 eV, so beside a steep edge they take in its tail.", "The rest of the states lies in shells that aren't named, such as most elements' outer s, or in no orbital, as between the atoms. Most metals' empty p shells aren't projected on, so their neighbours' counts and shares take in part of that weight.", "The d shell of U is wide enough to take in part of the neighbours' states, so its weight in the filled states and at the Fermi level can be too high.", "The remaining notes are on the crystal's structure and ground state.", "A real form can lie above another if it is made at high pressure or temperature. DFT can also misrank two forms, as r²SCAN puts rutile above anatase, and hcp Co above bcc.", "r²SCAN puts the magnetic metals Cr, Fe and Co too low in energy beside many of their compounds, so one that has been made can seem unstable, most of all where that element is among its competing phases.", "A partly filled 5f shell has several states in r²SCAN, and a calculation can end in one that is up to 0.1 eV per atom above the lowest, with another gap and another ranking of the magnetic orders. In our tests, r²SCAN's volumes for metals with moments on uranium ran from 4% too small to 7% too large.", "DFT can miss strong correlation in the 5f bands of uranium, so the real states at the Fermi level may be quite different.", "r²SCAN can give a metal moments that are too large, or that the real one lacks, and can choose the wrong order."], "caution": "The crystal's structure or ground state is in some doubt; see the notes after the results.", "values": {"filled_shells": {"U 6d": {"electrons_per_atom": 2.9, "centre_eV": -2.92, "lower_mark_eV": -7.8, "upper_mark_eV": -0.7}, "U 5f": {"electrons_per_atom": 2.9, "centre_eV": -0.79, "lower_mark_eV": -2.2, "upper_mark_eV": -0.2}, "Co 3d": {"electrons_per_atom": 7.7, "centre_eV": -2.14, "lower_mark_eV": -3.5, "upper_mark_eV": -0.8}, "Ge 4s": {"electrons_per_atom": 1.2, "centre_eV": -8.76, "lower_mark_eV": -9.5, "upper_mark_eV": -5.7}, "Ge 4p": {"electrons_per_atom": 2.8, "centre_eV": -2.66, "lower_mark_eV": -4.6, "upper_mark_eV": -0.6}}, "states_at_the_fermi_level_per_eV_per_atom": 0.47, "mean_states_per_eV_per_atom_in_ranges_from_the_fermi_level": {"−1.5 to 0 eV": 1.45, "−0.3 to 0 eV": 0.85, "0 to 0.3 eV": 0.55, "0 to 1.5 eV": 1.4}, "shares_at_the_fermi_level_percent": {"U 5f": 68, "Co 3d": 15, "U 6d": 8, "Ge 4p": 5, "the rest": 4}, "states_at_the_fermi_level_per_eV_per_atom_of_its_element": {"U 6d": 0.12, "U 5f": 0.96, "Co 3d": 0.22, "Ge 4s": 0.002, "Ge 4p": 0.065}}, "structure": {"cell": {"a": 4.222, "c": 6.988}, "sites": [["U", "2a", 0, 0, 0], ["Co", "2c", "1/3", "2/3", 0.25], ["Ge", "2d", "1/3", "2/3", 0.75]], "relaxed_in": "r²SCAN", "starting_structure": "a calculated one from the Materials Project"}, "ground_state": {"method": "r²SCAN", "program": "our DFT code", "energy_above_hull_meV_per_atom": 12, "magnetic_order": "ferrimagnetic"}, "notes_on_the_results": {"notes": ["Within 1.5 eV of the Fermi level the density of states, per eV and atom and averaged over about 0.1 eV, is highest (3.62) at the upper end of that range. Within 1.5 eV of the Fermi level it is lowest (0.38) at +0.10 eV.", "The remaining notes are on the crystal's structure and ground state.", "The crystal lies 12 meV per atom above another structure of this formula, one from the Materials Project in space group Pnma.", "The ground state's moments on uranium are the spins alone, without the orbital moments that spin–orbit coupling brings. The real moments on uranium, and their order, may be quite different, and in many such metals they vanish."]}, "run_times": {"this_property": ["Our DFT code, r²SCAN single point with density of states (6 atoms, 500 k-points, 3,240-point k-mesh for the density of states, spin-polarised): 23 s on 16 vCPUs (AMD EPYC)."]}}